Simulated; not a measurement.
{"formula": "SrRh2Si2", "space_group": "I4/mmm", "property": "band gap", "method": {"name": "HSE06, without phonons or spin–orbit coupling", "program": "dft", "known_error": "In our tests HSE06 closed several narrow gaps, of up to 0.3 eV, and an optical one of 0.75 eV. A zero can also be false where the real crystal has a lower symmetry."}, "caution": "The crystal's structure or ground state is in some doubt; see the notes after the results.", "structure": {"cell": {"a": 4.117, "c": 10.608}, "sites": [["Sr", "2a", 0, 0, 0], ["Rh", "4d", 0, 0.5, 0.25], ["Si", "4e", 0, 0, 0.3632]], "relaxed_in": "r²SCAN", "starting_structure": "a calculated one, made by putting other elements into a structure from the Materials Project or the Crystallography Open Database and relaxing it with the learned potential PET-OMat"}, "values": {"band_gap_eV": 0.0}, "ground_state": {"method": "r²SCAN", "program": "dft", "energy_above_hull_meV_per_atom": 0, "band_gap_eV": 0.0, "magnetic_order": "none"}, "notes_on_the_results": {"notes": ["The remaining notes are on the crystal's structure and ground state.", "Learned potentials relaxed some other structures of this formula and put them higher, and DFT didn't calculate them, so one may still be lower."]}, "run_times": {"this_property": ["HSE06 single point with band energies (5 atoms, 243 k-points, bands at 6 k-points): 14 s on 16 vCPUs (AMD EPYC)."]}}